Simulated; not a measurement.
{"guest": "O", "face": "ZrSi₂(021)", "about": "O in place of Zr, from the face inwards. That bears on whether it gathers at the face of a growing film of ZrSi2, or is buried in it. The face was cut from the crystal with a = 3.70, b = 14.79, c = 3.67 Å, with Si outermost.", "method": "Plane-wave PAW DFT in VASP 6.6.1, with its usual datasets at 450 eV. rev-vdW-DF2 made the structures, from the proposals of the learned potential PET-MAD. RPBE, BEEF-vdW and r²SCAN+rVV10 are single points on those, with all lengths scaled to each one's own lattice. The face is an ideal one, in a small cell with no other defect, and energies are electronic unless they say otherwise. The slab is Zr16Si32, 12.2 Å thick with its lowest 16 atoms held, in a cell of 0.61 nm² by 25.7 Å. Its k-mesh is 3×3 for structures and 4×5 shifted for energies, which are extrapolated from a Gaussian smearing of 0.2 eV, and have a dipole correction. The slab's runs have no spin, and each state was tested for a magnet from one start in rev-vdW-DF2. Against rev-vdW-DF2's, lengths are +0.7% in RPBE, +0.0% in BEEF-vdW, -0.2% in r²SCAN+rVV10. The guest is counted from H2O less H2, in the gas, and the atom that it replaces from solid Zr, which needn't be in equilibrium with this compound.", "search": "One Zr atom was replaced in each of 3 of its planes. At each site, PET-MAD relaxed 32 starts up to 1.5 Å off the site, and DFT the lowest one or two that stayed within 2.4 Å of it and left the other atoms on theirs. Any structure in which whole planes of the film had slid was set aside, even if lower, since these values are for the unfaulted film. The guest may be lower between the atoms, on top of the face, or where a neighbour has filled the site, none of which is sought here, and nor is any barrier.", "known_errors": ["Our check against measurements, mostly quoted ones, had only lone atoms in pure metals, with no halogen and only two on a lattice site. It added the interstitials' zero-point energies. For the deepest H's energy against the enthalpy of solution in the bulk, in 14 cases (H), rev-vdW-DF2 was off by a mean 0.11 eV (24% of their mean size), and by 21% in the changes between them, which met our mark. The first figure is 42% in RPBE, 52% in BEEF-vdW and 23% in r²SCAN+rVV10. For the face's state against the deepest, beside the enthalpy of segregation, in 15 cases (C, S, Si and H), rev-vdW-DF2 was off by a mean 0.29 eV (23% of their mean size), and by 56% in the changes between them, which missed our mark. The first figure is 25% in RPBE, 25% in BEEF-vdW and 30% in r²SCAN+rVV10. Those on a lattice site were off by 0.70 eV (50%) and 0.75 eV (79%), against measurements that we had marked beforehand as weak.", "In random samples, the differences between a case's states and tops moved by a mean 0.01 eV (1% of their mean size) and at most 0.10 eV, in 174 cases, with two more k-points each way in rev-vdW-DF2. Lone atoms' formation energies then moved by a mean 0.01 eV (1% of their mean size) and at most 0.14 eV, in 171 cases. The Bader charges' grid wasn't tested.", "Our DFT code, a second code with its own datasets, differed on the energies between states and tops by a mean 0.02 eV (1% of their mean size) and at most 0.14 eV, in 122 cases, and in r²SCAN+rVV10 by a mean 0.02 eV (1% of their mean size) and at most 0.15 eV, in 122 cases. It didn't repeat the formation energies.", "On lattice sites, a larger slab moved those differences in rev-vdW-DF2 by a mean 0.11 eV (13% of their mean size) and at most 0.53 eV, in 18 cases, and the formation energies by a mean 0.09 eV (5% of their mean size) and at most 0.59 eV, in 20 cases.", "Between the atoms, a larger slab moved those differences in rev-vdW-DF2 by a mean 0.08 eV (4% of their mean size) and at most 0.37 eV, in 9 cases, and the formation energies by a mean 0.05 eV (4% of their mean size) and at most 0.20 eV, in 9 cases.", "With three times the starts, on the same potential, 1 of 119 states and 1 of 15 tops were new or over 0.05 eV lower."], "sites": [{"site_under_the_outermost_atoms_Å": 1.1, "the_guest_lies": "beside or over the vacancy, rather than in it", "formation_energy_eV": {"rev-vdW-DF2": 3.33, "RPBE": 3.67, "BEEF-vdW": 3.44, "r²SCAN+rVV10": 3.75, "range": "0.42 eV, 12% of their mean size", "signs": "agree"}, "energy_over_that_at_4.6_Å_eV": {"rev-vdW-DF2": -0.8, "RPBE": -0.82, "BEEF-vdW": -0.91, "r²SCAN+rVV10": -0.68, "range": "0.23 eV, 29% of their mean size", "signs": "agree"}, "in_rev-vdW-DF2": {"move_off_the_site_Å": 1.65, "height_over_the_clean_face's_outermost_atoms_Å": -0.76, "nearest_neighbours_Å": {"Si": [1.68, 1.78]}, "bader_charge_e": -1.59, "largest_move_of_a_film_atom_Å": 0.39, "it_and_its_neighbours_Å": "O 0.00 0.00 -0.76; Si -1.36 -0.96 -0.57; Si -0.79 1.16 -1.85"}}, {"site_under_the_outermost_atoms_Å": 4.3, "the_guest_lies": "beside or over the vacancy, rather than in it", "formation_energy_eV": {"rev-vdW-DF2": 3.97, "RPBE": 4.31, "BEEF-vdW": 4.19, "r²SCAN+rVV10": 4.21, "range": "0.34 eV, 8% of their mean size", "signs": "agree"}, "energy_over_that_at_4.6_Å_eV": {"rev-vdW-DF2": -0.15, "RPBE": -0.18, "BEEF-vdW": -0.16, "r²SCAN+rVV10": -0.22, "range": "0.07 eV, 39% of their mean size", "signs": "agree"}, "in_rev-vdW-DF2": {"move_off_the_site_Å": 1.91, "height_over_the_clean_face's_outermost_atoms_Å": -2.92, "nearest_neighbours_Å": {"Si": [1.74, 1.82], "Zr": [2.16]}, "bader_charge_e": -1.59, "largest_move_of_a_film_atom_Å": 0.37, "it_and_its_neighbours_Å": "O 0.00 0.00 -2.92; Si -1.36 -0.14 -4.01; Si 1.36 -1.14 -2.54; Zr -0.40 0.23 -0.81"}}, {"site_under_the_outermost_atoms_Å": 4.6, "the_guest_lies": "beside or over the vacancy, rather than in it", "formation_energy_eV": {"rev-vdW-DF2": 4.12, "RPBE": 4.48, "BEEF-vdW": 4.35, "r²SCAN+rVV10": 4.43, "range": "0.36 eV, 8% of their mean size", "signs": "agree"}, "in_rev-vdW-DF2": {"move_off_the_site_Å": 1.62, "height_over_the_clean_face's_outermost_atoms_Å": -4.05, "nearest_neighbours_Å": {"Si": [1.71, 1.81], "Zr": [2.36]}, "bader_charge_e": -1.59, "largest_move_of_a_film_atom_Å": 0.34, "it_and_its_neighbours_Å": "O 0.00 0.00 -4.05; Si 1.44 0.79 -3.56; Si -1.65 -0.24 -3.33; Zr -0.92 2.10 -4.62"}}], "doubts": ["Some of these results are doubtful; see the notes after them."], "notes_on_the_results": {"doubts": ["The state at 1.1 Å isn't the lowest that was found. A structure with the guest over 2.4 Å from the site lies 1.00 eV lower, in rev-vdW-DF2 on the structures' mesh, and such structures weren't sought for themselves."]}, "run_times": ["rev-vdW-DF2 single points on a crystal at several volumes in VASP, 2 runs (2 to 6 atoms): 289 to 877 s each on 16 vCPUs (AMD EPYC, Intel Xeon).", "RPBE single points on a crystal at several volumes in VASP, 2 runs (2 to 6 atoms): 52 to 248 s each on 16 vCPUs (Intel Xeon).", "BEEF-vdW single points on a crystal at several volumes in VASP, 2 runs (2 to 6 atoms): 356 to 932 s each on 16 vCPUs (Intel Xeon).", "r²SCAN+rVV10 single points on a crystal at several volumes in VASP, 2 runs (2 to 6 atoms): 272 to 2,069 s each on 16 vCPUs (AMD EPYC).", "a search with the learned potential PET-MAD, 4 runs (48 atoms): 36 to 65 s each on 16 vCPUs (AMD EPYC, Intel Xeon).", "rev-vdW-DF2 relaxation of a slab in VASP, with the learned potential PET-MAD choosing the steps, 9 runs (48 atoms): 292 to 825 s each on 16 vCPUs (AMD EPYC, Intel Xeon).", "rev-vdW-DF2 single point on a slab in VASP, with Bader's charges by critic2, 7 runs (48 atoms): 431 to 607 s each on 16 vCPUs (AMD EPYC, Intel Xeon).", "RPBE, BEEF-vdW and r²SCAN+rVV10 single points on a slab in VASP, 4 runs (48 atoms): 1,363 to 2,242 s each on 16 vCPUs (AMD EPYC, Intel Xeon).", "rev-vdW-DF2 test for spin in VASP, 4 runs (48 atoms): 685 to 5,580 s each on 16 vCPUs (AMD EPYC, Intel Xeon).", "rev-vdW-DF2 relaxation of a molecule, and its single points in four functionals, in VASP, 2 runs (2 to 3 atoms): 132 to 209 s each on 16 vCPUs (AMD EPYC)."]}